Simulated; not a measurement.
{"formula": "La4Au3In", "space_group": "Pmm2", "property": "electric field gradients and quadrupole couplings", "method": {"name": "r²SCAN", "program": "dft", "known_error": "These runs use the DFT code's usual PAW data, as the ground state did."}, "notes": ["The gradients are for atoms at rest. Vzz is the tensor's principal value of largest size. A coupling is the size of eQVzz/h, for the isotope's tabulated quadrupole moment Q (Stone, IAEA, INDC(NDS)-0833, 2021). A site's number counts its element's sites in the structure's order.", "Spin–orbit coupling is left out, which can move the gradients at and beside Au and In. In our tests it moved some heavy elements' by next to nothing, and Bi's in Bi₂Se₃ by over half.", "The gradients are those of the magnetic state, whose order, uneven filling of the orbitals or slight distortion can give a site a gradient or an asymmetry that the structure's symmetry forbids. Where it makes a site's atoms differ, the largest is given. An NQR line leaves out the hyperfine field of that order, which would split it."], "caution": "Some of these results are doubtful; see the notes after them.", "values": {"sites": {"La1": {"Vzz_1e21_V_per_m2": -2.75, "asymmetry": 0.54, "isotope": "139La", "quadrupole_coupling_size_MHz": 13.7, "highest_NQR_line_MHz": 2.85}, "La2": {"Vzz_1e21_V_per_m2": 3.45, "asymmetry": 0.34, "isotope": "139La", "quadrupole_coupling_size_MHz": 17.2, "highest_NQR_line_MHz": 3.64}, "La3": {"Vzz_1e21_V_per_m2": -2.59, "asymmetry": 0.14, "isotope": "139La", "quadrupole_coupling_size_MHz": 12.9, "highest_NQR_line_MHz": 2.76}, "La4": {"Vzz_1e21_V_per_m2": -3.58, "asymmetry": 0.34, "isotope": "139La", "quadrupole_coupling_size_MHz": 17.8, "highest_NQR_line_MHz": 3.78}, "Au1": {"Vzz_1e21_V_per_m2": 17.4, "asymmetry": 0.03, "Vzz_axis": "along a", "isotope": "197Au", "quadrupole_coupling_size_MHz": 230, "highest_NQR_line_MHz": 115}, "Au2": {"Vzz_1e21_V_per_m2": 15.3, "asymmetry": 0.48, "Vzz_axis": "along a", "isotope": "197Au", "quadrupole_coupling_size_MHz": 202, "highest_NQR_line_MHz": 105}, "Au3": {"Vzz_1e21_V_per_m2": 25.5, "asymmetry": 0.24, "Vzz_axis": "along a", "isotope": "197Au", "quadrupole_coupling_size_MHz": 338, "highest_NQR_line_MHz": 170}, "In": {"Vzz_1e21_V_per_m2": -5.5, "asymmetry": 0.79, "isotope": "115In", "quadrupole_coupling_size_MHz": 103, "highest_NQR_line_MHz": 16.2}}}, "structure": {"cell": {"a": 4.072, "b": 4.841, "c": 11.734}, "sites": [["La", "1a", 0, 0, 0], ["La", "1b", 0, 0.5, 0.2917], ["La", "1c", 0.5, 0, 0.5122], ["La", "1d", 0.5, 0.5, 0.7733], ["Au", "1a", 0, 0, 0.7276], ["Au", "1b", 0, 0.5, 0.5604], ["Au", "1c", 0.5, 0, 0.2334], ["In", "1d", 0.5, 0.5, 0.0682]], "relaxed_in": "r²SCAN", "starting_structure": "a calculated one from the Alexandria database"}, "ground_state": {"method": "r²SCAN", "program": "dft", "energy_above_hull_meV_per_atom": 49, "magnetic_order": "ferromagnetic", "kind_of_order_is_decided_in_this_method": false}, "notes_on_the_results": {"notes": ["By Löwdin's projections in the DFT code, Au1's d orbitals hold 9.57 electrons, and dxy + dx²−y² − (dxz + dyz)/2 − dz² is −0.02, with z along the axis of Vzz; Au2's d orbitals hold 9.56 electrons, and dxy + dx²−y² − (dxz + dyz)/2 − dz² is −0.01, with z along the axis of Vzz; Au3's d orbitals hold 9.57 electrons, and dxy + dx²−y² − (dxz + dyz)/2 − dz² is −0.03, with z along the axis of Vzz. These counts move charge from anions to cations, so they compare only between sites with like neighbours, and to about 0.03 electron. A positive imbalance makes Vzz more positive, but uneven p orbitals, which aren't counted, often outweigh it.", "The gradient at Au1, Au2 and Au3 is less sure than the known error says. Those of linear gold(I) were 11 to 38% too small, and those of square-planar gold(III) up to 1.9 mm/s off, most of all where the measured one is near zero.", "At La1, La2, La3, La4 and In, a coarser mesh of k-points may change the gradient by up to a quarter, or by 0.04 × 10²¹ V/m² where it is small.", "The remaining notes are on the crystal's structure and ground state.", "The magnetic order is undecided, since a rougher run with opposed spins, which are slight within the atomic spheres, ended near or below parallel spins and wasn't followed up. DFT often gives a metal weak moments that the real one lacks, so this one's may not be real."]}, "run_times": {"this_property": ["r²SCAN single point with electric field gradients (8 atoms, 1,680 k-points, spin-polarised): 2.3 min on 16 vCPUs (Intel Xeon).", "r²SCAN single point with electric field gradients on a coarser k-mesh as a check (8 atoms, 792 k-points, spin-polarised): 3.7 min on 16 vCPUs (Intel Xeon).", "r²SCAN single point (8 atoms, 378 k-points, spin-polarised): 1.7 min on 16 vCPUs (AMD EPYC).", "Together these used 2.0 vCPU-hours."]}}